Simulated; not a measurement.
{"formula": "SrPd6In6", "space_group": "Immm", "property": "orbital make-up of the electronic states", "method": {"name": "r²SCAN, with Löwdin's projections of the states", "program": "our DFT code", "known_error": "In our tests on 61 crystals, our DFT code and VASP agreed within 0.05 eV on a centre and 1 point on a share nine times in ten, but another choice of orbitals often changes a share by 10 to 60% of itself, and typically moves a centre by 0.1 eV, or by 0.3 for an early metal's d and 0.7 for a metal's p."}, "notes": ["Our DFT code projects the states on free atoms' orbitals, made orthogonal by Löwdin's method, and our own script averages over energy, so counts and shares are approximate.", "A shell's centre is the mean energy of the middle 80% of its filled states, over all its element's atoms, and its marks are the means around their 10% and 90% points. Its count includes its share of the bonds, so a formally empty shell has one too.", "Energies are from the Fermi level, and states are counted down to −12 eV, or −17 for In 5s and In 5p. A shell may have gaps between its marks, so its centre is a mean and needn't be a level. Weight in a distant band can pull a mark far out, and the centre too.", "Densities of states are of both spins, and are converged to about 5%, except beside narrow peaks and in dips. Those at the Fermi level are averaged over about 0.1 eV, so beside a steep edge they take in its tail.", "The rest of the states lies in shells that aren't named, such as most elements' outer s, or in no orbital, as between the atoms. Most metals' empty p shells aren't projected on, so their neighbours' counts and shares take in part of that weight.", "The empty d shell of Sr is projected on for the shares, and not for the counts.", "The d shell of Sr is wide enough to take in part of the neighbours' states, so its weight at the Fermi level can be too high.", "These states are calculated without spin–orbit coupling, which would split In 5p."], "structure": {"cell": {"a": 5.64, "b": 9.163, "c": 9.779}, "sites": [["Sr", "2a", 0, 0, 0], ["Pd", "4h", 0, 0.2609, 0.5], ["Pd", "8k", 0.25, 0.25, 0.25], ["In", "4g", 0, 0.3412, 0], ["In", "4i", 0, 0, 0.3439], ["In", "4j", 0.5, 0, 0.1818]], "relaxed_in": "r²SCAN", "starting_structure": "a calculated one from the Alexandria database"}, "values": {"filled_shells": {"Pd 4d": {"electrons_per_atom": 9.3, "centre_eV": -3.06, "lower_mark_eV": -4.6, "upper_mark_eV": -1.7}, "In 5s": {"electrons_per_atom": 1.2, "centre_eV": -5.57, "lower_mark_eV": -8.3, "upper_mark_eV": -1.4}, "In 5p": {"electrons_per_atom": 2.0, "centre_eV": -3.19, "lower_mark_eV": -7.0, "upper_mark_eV": -0.4}}, "states_at_the_fermi_level_per_eV_per_atom": 0.57, "mean_states_per_eV_per_atom_in_ranges_from_the_fermi_level": {"−1.5 to 0 eV": 0.44, "−0.3 to 0 eV": 0.48, "0 to 0.3 eV": 0.53, "0 to 1.5 eV": 0.38}, "shares_at_the_fermi_level_percent": {"In 5p": 48, "Pd 4d": 33, "Sr 4d": 7, "In 5s": 6, "the rest": 6}, "states_at_the_fermi_level_per_eV_per_atom_of_its_element": {"Sr 4d": 0.51, "Pd 4d": 0.41, "In 5s": 0.069, "In 5p": 0.59}}, "ground_state": {"method": "r²SCAN", "program": "our DFT code", "energy_above_hull_meV_per_atom": 50, "magnetic_order": "none"}, "notes_on_the_results": {"notes": ["Within 1.5 eV of the Fermi level the density of states, per eV and atom and averaged over about 0.1 eV, is highest (0.57) at +0.05 eV. Within 1.5 eV of the Fermi level it is lowest (0.28) at +0.65 eV."]}, "run_times": {"this_property": ["Our DFT code, r²SCAN single point with density of states, 2 runs (13 atoms, 7×7×7 k-mesh, 14×14×14 k-mesh for the density of states): 63 s to 2.0 min each on 16 vCPUs (AMD EPYC).", "Of these, the runs added for the analysis of the shells (methods run: r²SCAN) used 31 vCPU-minutes.", "Of these, the runs added for the analysis of the Fermi level (methods run: r²SCAN) used 17 vCPU-minutes.", "A calculation may also rest on runs that weren't added for it."]}}